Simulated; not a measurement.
{"formula": "YbCo5P3", "space_group": "Pnma", "property": "magnetic ground state among collinear orders", "method": {"name": "r²SCAN", "program": "dft", "known_error": "On compounds of Ce, Yb and the actinides in our tests, it told rightly whether a magnet has a net moment or is an antiferromagnet in 29 of 41, and gave moments to 30 of 43 that have no magnetic order. Its competing phases and elements may have used any of our builds. Put on one zero, their energies agreed within 0.13 meV per atom in nine of ten, but about one magnetic run in fifty ended in another state."}, "notes": ["The moments are spins alone, and a site's is that within a sphere whose radius is about 0.4 of its atom's shortest bond.", "A label such as Co1 counts that element's sites, in the structure's order.", "The values with spin–orbit coupling rest on a further run, with no atom moved and the spins started along c. All the others leave it out.", "Moments that are too large can reverse the polarisation's sign, as they do in iron.", "r²SCAN binds trivalent Yb too weakly, by about 0.6 eV for each Yb atom beyond its usual error, and divalent YbCl₂ by 0.4, in our tests against measurement. It also puts Yb's filled 4f levels too high, which narrows the gap of a compound of divalent Yb or closes it.", "In our tests r²SCAN made most magnetic metals' net moments too large, a few by over half. A weak moment can be several times too large, and even a large one may not be real."], "caution": "Some of these results are doubtful; see the notes after them.", "values": {"magnetic_order": "ferromagnetic", "kind_of_order_is_decided_in_this_method": true, "net_moment_μB_per_formula_unit": 2.68, "magnetisation_T": 0.29, "site_moments_μB": {"Yb": 0.3, "Co1": 0.43, "Co2": -0.15, "Co3": 0.28, "Co4": 0.71, "Co5": 1.39}, "spin_polarisation_at_fermi_level_percent": -45, "with_spin_orbit": {"sizes_of_spin_moments_μB": {"Yb": 0.19, "Co": {"from": 0.13, "to": 1.39}}, "net_spin_moment_μB_per_formula_unit": 2.58}, "without_it_on_the_same_k_points": {"sizes_of_spin_moments_μB": {"Yb": 0.3, "Co": {"from": 0.15, "to": 1.39}}, "net_spin_moment_μB_per_formula_unit": 2.67}, "list_of_orders": [{"order": "parallel spins", "energy_meV_per_magnetic_atom": 0}, {"order": "parallel spins with other moments on Yb", "energy_meV_per_magnetic_atom": 1.4}, {"order": "spins opposed in all of the Co1–Co4 pairs at 4.10 Å, none of the Yb–Yb pairs at 5.33 Å and all at 5.49 Å", "energy_meV_per_magnetic_atom": 5.7}]}, "structure": {"cell": {"a": 11.65, "b": 3.62, "c": 10.139}, "sites": [["Yb", "4c", 0.2027, 0.25, 0.0824], ["Co", "4c", 0.1745, 0.25, 0.7799], ["Co", "4c", 0.198, 0.25, 0.3808], ["Co", "4c", 0.4337, 0.25, 0.9656], ["Co", "4c", 0.4875, 0.25, 0.595], ["Co", "4c", 0.4868, 0.25, 0.2086], ["P", "4c", 0.1149, 0.25, 0.5799], ["P", "4c", 0.3656, 0.25, 0.7686], ["P", "4c", 0.3914, 0.25, 0.3994]], "relaxed_in": "r²SCAN", "starting_structure": "a calculated one from the Materials Project"}, "ground_state": {"method": "r²SCAN", "program": "dft", "energy_above_hull_meV_per_atom": 0}, "notes_on_the_results": {"notes": ["By their coarse meshes of k-points, the list's energies can be several meV off.", "The polarisation is averaged over about 0.1 eV, and is negative since it favours the minority spin.", "This is the lowest state found from 89 collinear starts. The list's distances and energies, per magnetic atom, are from rougher runs with fewer k-points, on the structure relaxed from parallel spins. With the two compared states relaxed and with the full k-points, the best other state lies 5.2 meV per magnetic atom higher. The list leaves out further states, from +8.4 up. The atoms that count as magnetic here are 2/5 of the Co.", "Spin–orbit coupling takes the ground state's density of states at the Fermi level from 0.58 to 0.78 per eV per atom. So large a change may come from a sharp peak, and is then unreliable."]}}